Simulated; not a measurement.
{"formula": "K6Co2O5", "space_group": "P4_2/mnm", "property": "Bader charges", "method": {"name": "r²SCAN+U (U = 2.3 eV on Co), with Bader's analysis of the density", "program": "our DFT code", "known_error": "In our tests on over 100 crystals, our DFT code's and VASP's mean charges of an element differed by 0.01 e in the median, and by about 0.3 e at most, in perchlorates, where our DFT code's match a calculation with all the electrons."}, "notes": ["A Bader charge is not an oxidation state: in a salt it's usually smaller, and in an alloy it also counts how the atoms share the space.", "Our own script averages the atoms' charges, and gives any maximum of the density on a bond between two like atoms of a non-metal or metalloid to those atoms.", "The remaining notes are on the crystal's structure and ground state.", "In our tests on oxides, the gap in r²SCAN with a U missed measured ones by 0.5 eV on average, and was about as often too wide as too narrow.", "r²SCAN+U can choose the wrong magnetic order, or give one to a crystal that really has none."], "structure": {"cell": {"a": 6.545, "c": 11.919}, "sites": [["K", "4d", 0, 0.5, 0.25], ["K", "4e", 0, 0, 0.2182], ["K", "4f", 0.3204, 0.3204, 0], ["Co", "4g", 0.2076, 0.7924, 0], ["O", "2a", 0, 0, 0], ["O", "8j", 0.2094, 0.2094, 0.3617]], "relaxed_in": "r²SCAN+U (U = 2.3 eV on Co)", "starting_structure": "a measured one from the Crystallography Open Database"}, "values": {"mean_charges_e": {"K": 0.8, "Co": 1.01, "O": -1.37}, "mean_basin_volumes_Å3": {"K": 21.0, "Co": 17.3, "O": 18.9}}, "ground_state": {"method": "r²SCAN+U", "program": "our DFT code", "energy_above_hull_meV_per_atom": 0, "magnetic_order": "antiferromagnetic"}, "run_times": {"this_property": ["Our DFT code, r²SCAN+U single point with Bader charges (26 atoms, 72 k-points, spin-polarised): 98 s on 16 vCPUs (AMD EPYC)."]}}